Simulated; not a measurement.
{"formula": "Mg2Ni2Ga", "space_group": "Immm", "property": "electric field gradients and quadrupole couplings", "method": {"name": "r²SCAN", "program": "our DFT code", "known_error": "In our tests on 74 crystals, 83 quadrupole couplings of various elements lay typically 10% from the measured ones, and within 25% four times in five, though small ones can be far off."}, "notes": ["The gradients are for atoms at rest. Vzz is the tensor's principal value of largest size. A coupling is the size of eQVzz/h, for the isotope's tabulated quadrupole moment Q (Stone, IAEA, INDC(NDS)-0833, 2021).", "The gradient at Ni is less sure than the known error says. In our repeats of gradients over 0.3 × 10²¹ V/m² that passed our other checks, our DFT code's and VASP's sizes differed by over a quarter at 17 of 48 sites of Ni and 12 of 44 of Ir, against 4% of all others."], "caution": "Some of these results are doubtful; see the notes after them.", "values": {"sites": {"Mg": {"Vzz_1e21_V_per_m2": -1.06, "asymmetry": 0.8, "isotope": "25Mg", "quadrupole_coupling_size_MHz": 5.11, "highest_NQR_line_MHz": 1.4}, "Ni": {"Vzz_1e21_V_per_m2": -3.77, "asymmetry": 0.29, "isotope": "61Ni", "quadrupole_coupling_size_MHz": 14.8, "highest_NQR_line_MHz": 7.49}, "Ga": {"Vzz_1e21_V_per_m2": 13.4, "asymmetry": 0.64, "Vzz_axis": "along c", "isotope": "69Ga", "quadrupole_coupling_size_MHz": 55.6, "highest_NQR_line_MHz": 29.6}}}, "structure": {"cell": {"a": 3.844, "b": 5.081, "c": 7.724}, "sites": [["Mg", "4i", 0, 0, 0.3033], ["Ni", "4g", 0, 0.2646, 0], ["Ga", "2b", 0, 0.5, 0.5]], "relaxed_in": "r²SCAN", "starting_structure": "a guess, made by putting other elements into a known structure and scaling its cell"}, "ground_state": {"method": "r²SCAN", "program": "our DFT code", "energy_above_hull_meV_per_atom": 49, "magnetic_order": "none"}, "notes_on_the_results": {"notes": ["By Löwdin's projections, Ga's p orbital along the axis of Vzz holds 0.99 electrons, and the two across it 1.06 each on average. These counts move charge from anions to cations, so they compare only between sites with like neighbours, and to about 0.03 electron. In our tests an imbalance of under 0.2 electron followed the gradient poorly.", "At Mg and Ni, a coarser mesh of k-points may change the gradient by up to a quarter, or by 0.04 × 10²¹ V/m² where it is small.", "Where the asymmetry is near 1, Vzz's sign and axis say little."]}, "run_times": {"this_property": ["Our DFT code, r²SCAN single point with electric field gradients (5 atoms, 5,616 k-points): 17 s on 16 vCPUs (Intel Xeon).", "Our DFT code, r²SCAN single point with electric field gradients (5 atoms, 3,200 k-points): 86 s on 4 vCPUs (Intel Xeon).", "Our DFT code, r²SCAN single point (5 atoms, 1,200 k-points): 25 s on 4 vCPUs (Intel Xeon).", "Together these used 12 vCPU-minutes."]}}